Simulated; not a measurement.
{"formula": "WSe2", "space_group": "P6_3/mmc", "property": "point defect", "of": {"defect": "As on W's site"}, "method": {"name": "HSE06 supercell at one k-point, with the atoms relaxed from where r²SCAN+rVV10 left them after a search in PBEsol, and corrected for its size, with r²SCAN+rVV10's changes of energy in a larger supercell of 114 atoms", "program": "VASP 6.6.1, with our DFT code for the band gap and the permittivities, and pydefect 0.10.1 for the correction", "known_error": "This sort of defect wasn't checked systematically, but donors' levels deeper than 0.1 eV were 0.3 eV from measured ones on average, and anion vacancies' 0.5 eV; those tests had no larger supercell and no relaxation in the hybrid. This method failed a later check on impurities of many sorts, though it would have passed without the cases in Ge. It missed 11 of 52 measured levels, and we allowed at most a fifth. With each missed one put at a band edge, it was off by 17% of the gap on average, and a guess of mid-gap by 24%. That leaves out 54 more, which it hadn't settled or hadn't been run for. Of the 33 in hosts other than Ge it missed 2, and was off by 9%, against that guess's 24%."}, "notes": ["Charges from +1 to −3 were calculated, in a supercell of 54 atoms whose images lie 9.9 Å apart. There, at one mean-value k-point, away from Γ, VASP relaxed 23 defect structures with PBEsol, and then, with r²SCAN+rVV10, the best at each charge that the defect held. A relaxation stops, often at its first step in the second functional, once it is predicted to gain under 4 meV more in the first or 8 meV in the second, and that gain is counted. One that runs out of steps may have up to 50 meV left. The size correction (after Kumagai and Oba) uses a static permittivity of 6.4 to 14.6 by axis.", "Only the nearest neighbours are listed, so longer bonds may be left out.", "The remaining notes are on the crystal's structure and ground state.", "The gap in r²SCAN+rVV10 is typically 20 to 30% too narrow, by our tests."], "caution": "Some of these results are doubtful; see the notes after them.", "structure": {"cell": {"a": 3.3, "c": 13.149}, "sites": [["W", "2c", "1/3", "2/3", 0.25], ["Se", "4f", "1/3", "2/3", 0.6233]], "relaxed_in": "r²SCAN+rVV10", "starting_structure": "a measured one from the Crystallography Open Database"}, "values": {"host_band_gap_eV": 1.52, "stable_charges": [0, -1], "further_charges_may_be_stable": true, "transition_levels": [{"charges": "0/-1", "above_valence_band_eV": 0.56, "below_conduction_band_eV": 0.96}], "capture_of_a_carrier": {"charge_before": 0, "captures": "electron", "zero_phonon_line_eV": 0.96, "relaxation_energy_eV": 0.03, "mean_phonon_energy_meV": null, "huang_rhys_factor": null, "classical_barrier_to_nonradiative_capture_eV": null, "emission_peak_if_radiative_eV": 0.93, "emission_width_at_300_K_eV": 0.09}}, "ground_state": {"method": "r²SCAN+rVV10", "program": "our DFT code", "energy_above_hull_meV_per_atom": 0, "magnetic_order": "none"}, "notes_on_the_results": {"notes": ["VASP then relaxed the perfect cell and five of the defect's structures in HSE06, on the same lattice but without dispersion forces. The perfect cell's atoms moved by up to 0.02 Å, which gained 0.13 eV, and the defect's structures were given the same moves beforehand. The valence-band top is the perfect cell's highest level, moved by r²SCAN's step from its k-point to the true top. The gap of 1.52 eV is HSE06's by our DFT code on r²SCAN's structure, plus the 0.02 eV by which relaxing widened it at the cell's k-point. These values leave out spin–orbit coupling, which narrows the ground state's gap by 0.08 eV.", "A charge of −2 isn't counted, since in r²SCAN the last carrier at −2 lies on the host, and is repelled by the defect.", "With r²SCAN+rVV10, VASP also relaxed the states that are stable or nearly so in a larger supercell, of 114 atoms whose images lie 14.4 Å apart, and corrected them likewise. That changed their energies by +0.13 eV at +1, −0.03 eV at 0, −0.13 eV at −1, −0.15 eV at −2 and −0.07 eV at −3. HSE06 wasn't run in that cell, and its energies at those charges are given the same changes.", "As the Fermi level rises through the gap, the defect's charge seems to go from 0 to −1, then −2. (0/−1) lies 0.56 eV above the valence-band top and 0.96 eV below the conduction-band bottom. (−1/−2) isn't settled, and came out 1.49 eV above the valence-band top and 0.04 eV below the conduction-band bottom. No positive state was found to be stable in the gap (though the crossing (+1/0) lies only 0.14 eV inside the valence band).", "Counting from the valence-band top, the study from r²SCAN+rVV10's energies, in HSE06's gap of 1.50 eV on r²SCAN's structure, has (0/−1) at 0.52 eV; (−1/−2) at 1.36 eV. Not all of that study's levels are settled.", "At a charge of 0, with one unpaired electron and 81% of the atoms' spin on four W, it has 6 Se at 2.49 to 3.03 Å and 2 W at 2.86 Å, where W had 6 Se at 2.52 Å, and lies 0.6 Å off the site. At a charge of −1, it has 6 Se at 2.49 to 2.97 Å and 2 W at 2.87 Å, where W had 6 Se at 2.52 Å, and lies 0.6 Å off the site. At a charge of −2, with one unpaired electron and 65% of the atoms' spin on two W, it has 6 Se at 2.51 to 2.98 Å and 2 W at 2.88 Å, where W had 6 Se at 2.52 Å, and lies 0.6 Å off the site.", "At a charge of −3 it can rearrange, but the best such structure that was found misses being stable by 0.53 eV where it comes nearest: it has 6 Se at 2.53 to 2.93 Å and 2 W at 2.91 to 2.96 Å, where W had 6 Se at 2.52 Å, and lies 0.5 Å off the site.", "The defect's own relaxation in HSE06 gained 0.01 eV at +1, 0.01 eV at 0, 0.01 eV at −1, 0.01 eV at −2 and 0.01 eV at −3.", "At a charge of 0 the defect can capture an electron from the conduction-band bottom, which frees 0.96 eV. The atoms then move, by 1.4 amu^½ Å in mass-weighted distance, and give 0.03 eV to phonons, so the emission peaks at 0.93 eV. They relax too little within the cell for the phonons' energy to be told from noise, but by a classical estimate the band is 0.09 eV wide at half its height at 300 K. As it came, that energy is 22 meV, for a Huang–Rhys factor of 1.3, which is only for information. The two states' parabolas cross 7.7 eV up, which is the classical barrier to capture without light. Any error in HSE06's gap passes into these energies. With so little relaxation the barrier can't be told from noise either. In our one test, HSE06 put the emission of C in GaN 0.6 eV too low.", "That near the conduction-band bottom, and at so high a charge, (−1/−2) may not lie in the gap at all, given the error of the correction for the cell's size.", "The functionals r²SCAN+rVV10, HSE06 and DD-RSH-CAM agree that this defect can turn negative (an acceptor level), and that it is stable at a charge of 0 and −1. A level counts here however deep it is, and needn't dope the crystal. Further charges may be stable in each. The one level that can be compared is (0/−1): r²SCAN+rVV10, HSE06 and DD-RSH-CAM put it 35%, 37% and 38% of the way up their gaps, and differ by 3% of the gap. These results aren't independent: each hybrid starts from r²SCAN+rVV10's structures and spins and tries no other charge, and r²SCAN+rVV10 takes HSE06's band edges.", "Across a series of dopants on W's site in this crystal, r²SCAN+rVV10, HSE06 and DD-RSH-CAM mostly agree on the trend of the levels that all three give as values. Among 15 dopants, 109 pairs of those levels have the same charges and lie at least 5% of the gap apart in some functional, and all three put 108 of these pairs in the same order. That leaves out any level that one of them doesn't settle, on which they may agree less. On whether a dopant can turn positive, negative, both or neither anywhere in the gap, they agree for 13 of the 15 whose stable charges all three give."]}, "run_times": {"this_property": ["Our DFT code, r²SCAN single point, 2 runs (6 atoms): 4 s (363 k-points) and 6 s (98 k-points) on 4 vCPUs.", "Our DFT code, r²SCAN single point with band energies, 3 runs (6 atoms): from 4 s (98 k-points, bands at 27 k-points) to 15 s (243 k-points, bands at 4 k-points) on 4 vCPUs, summing to 28 s.", "Our DFT code, HSE06 single point with band energies (6 atoms, 128 k-points, bands at 3 k-points): 21 s on 16 vCPUs (AMD EPYC).", "Our DFT code, r²SCAN DFPT Γ-point phonons, permittivity and Born charges with their ground state (6 atoms, 128 k-points, further k-points of its own for the field's response): 44 s on 4 vCPUs (AMD EPYC 9R45).", "pydefect, finite-size charge corrections, 38 runs: 2 to 4 s each on 4 vCPUs (AMD EPYC), summing to 1.8 min.", "Its runs, timed or not, include those on the perfect crystal, and the semilocal search for the defect's structures."]}}